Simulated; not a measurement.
{"formula": "Rb5LiO2Se", "space_group": "P4/mmm", "property": "spin–orbit splittings at the band edges", "method": {"name": "r²SCAN with spin–orbit coupling", "program": "dft", "known_error": "In our tests on 11 semiconductors with no atom heavier than tellurium, r²SCAN's split-off energies were typically 5% under the measured ones (in Carrier and Wei, arXiv:cond-mat/0403409), while its gaps are usually too narrow, and its spin splittings have had only one test against measurement (Sakano et al., arXiv:1205.3005)."}, "notes": ["The bands, and so the gap, were made self-consistent with spin–orbit coupling, with no atom moved.", "The crystal has an inversion, which with time reversal keeps every level twofold, so no band's spins are split."], "caution": "The crystal's structure or ground state is in some doubt; see the notes after the results.", "structure": {"cell": {"a": 5.435, "c": 9.293}, "sites": [["Rb", "1a", 0, 0, 0], ["Rb", "4i", 0, 0.5, 0.2508], ["Li", "1b", 0, 0, 0.5], ["O", "2g", 0, 0, 0.3101], ["Se", "1c", 0.5, 0.5, 0]], "relaxed_in": "r²SCAN+rVV10", "starting_structure": "a calculated one from the Alexandria database"}, "values": {"r²SCAN_gap_without_the_coupling_eV": 1.24, "r²SCAN_gap_with_the_coupling_eV": 1.24, "valence_top_at": "Z", "conduction_bottom_at": "Γ", "valence_spin_splitting_meV": 0, "valence_spin_splitting_coefficient_α_eV_Å": 0, "conduction_spin_splitting_meV": 0, "conduction_spin_splitting_coefficient_α_eV_Å": 0}, "ground_state": {"method": "r²SCAN+rVV10", "program": "dft", "energy_above_hull_meV_per_atom": 34, "magnetic_order": "none"}, "notes_on_the_results": {"notes": ["Without the coupling, neither edge is a threefold level that lies clear of the other bands, so no split-off energy is given.", "The remaining notes are on the crystal's structure and ground state.", "At its size, the gap in r²SCAN+rVV10 is typically 20 to 40% too narrow, by our tests, and can be under half the real one."]}, "run_times": {"this_property": ["r²SCAN single point, 2 runs (9 atoms): 8 s (36 k-points) and 11 s (150 k-points) on 4 vCPUs (Intel Xeon).", "r²SCAN single point with band energies, 2 runs (9 atoms, 36 k-points): 9 s (bands at 13 k-points) and 16 s (bands at 44 k-points) on 4 vCPUs (Intel Xeon).", "r²SCAN+SOC single point with band energies (9 atoms, 36 k-points, with a search for the band edges over many further k-points): 6 s on 16 vCPUs (Intel Xeon).", "Together these used 4.5 vCPU-minutes."]}}